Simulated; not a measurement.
{"formula": "AgCuAl2Te4", "space_group": "I-4", "property": "dielectric response", "method": {"name": "r²SCAN perturbation theory for the field, and r²SCAN+rVV10 finite displacements for the vibrations, at 0 K", "program": "dft", "known_error": "In our tests against measurements, in r²SCAN, electronic permittivities over 5, in transition metals' compounds, were typically 16% too high (12 crystals), and static ones under 20 in those compounds were 13% off (10, mostly measured at room temperature)."}, "notes": ["Our six compounds of Cu had electronic permittivities 15 to 38% too high.", "The indices and the reflectance, at normal incidence, hold well below the gap and above the vibrations, and the polarisability is by Clausius and Mossotti's relation. A single permittivity is a mean over directions, and the single index and the reflectance follow from the mean electronic permittivity. The principal indices are listed lowest first, and the birefringence is their spread.", "Tensors have x along a and y in the plane of a and b, and a Born tensor is that of the atom at its site's listed position, with a row for each direction of the field. An element's sites are numbered in the structure's order.", "The listed frequencies are harmonic, at Γ and transverse, with each degenerate set given once. Stability away from Γ wasn't calculated.", "The static permittivity is for a cell that keeps its shape, so it leaves out any part from a piezoelectric strain.", "The values leave out spin–orbit coupling.", "The remaining notes are on the crystal's structure and ground state.", "r²SCAN+rVV10 puts Cu's and Ag's filled d levels too high, so such a compound's gap is typically 0.6 to 1.1 eV too narrow, and can close.", "With spin–orbit coupling a gap in r²SCAN+rVV10 is usually too narrow, so it needn't be nearer the real one than the gap without."], "structure": {"cell": {"a": 6.161, "c": 12.047}, "sites": [["Ag", "2a", 0, 0, 0], ["Cu", "2c", 0, 0.5, 0.25], ["Al", "2b", 0, 0, 0.5], ["Al", "2d", 0, 0.5, 0.75], ["Te", "8g", 0.2372, 0.2445, 0.3693]], "relaxed_in": "r²SCAN+rVV10", "starting_structure": "a calculated one from the Open Quantum Materials Database"}, "values": {"static_permittivity": 9.81, "electronic_permittivity": 8.18, "ionic_permittivity": 1.64, "refractive_index": 2.86, "principal_refractive_indices": [2.851, 2.865, 2.865], "birefringence": 0.014, "reflectance_below_the_gap": 0.232, "electronic_polarisability_Å3_per_formula_unit": 38.5, "static_permittivity_tensor": [[9.74, 0, 0], [0, 9.74, 0], [0, 0, 9.95]], "electronic_permittivity_tensor": [[8.21, 0, 0], [0, 8.21, 0], [0, 0, 8.13]], "born_charges_e": [{"site": "Ag", "mean": 0.96, "tensor": [[0.98, 0.05, 0], [-0.05, 0.98, 0], [0, 0, 0.92]]}, {"site": "Cu", "mean": 0.86, "tensor": [[0.91, -0.1, 0], [0.1, 0.91, 0], [0, 0, 0.76]]}, {"site": "Al1", "mean": 2.42, "tensor": [[2.24, 0.16, 0], [-0.16, 2.24, 0], [0, 0, 2.78]]}, {"site": "Al2", "mean": 2.44, "tensor": [[2.5, -0.14, 0], [0.14, 2.5, 0], [0, 0, 2.33]]}, {"site": "Te", "mean": -1.67, "tensor": [[-1.81, 0.04, 0.6], [0.02, -1.5, -0.04], [0.55, -0.03, -1.7]]}], "infrared_active_frequencies_cm-1": [43, 63, 76, 82, 130, 144, 157, 158, 284, 293, 315, 325], "permittivity_that_each_adds": [0.01, 0.0, 0.0, 0.03, 0.12, 0.06, 0.1, 0.06, 0.42, 0.3, 0.46, 0.06], "other_optical_frequencies_cm-1": [131, 133, 149], "highest_polar_longitudinal_frequency_cm-1": 331}, "ground_state": {"method": "r²SCAN+rVV10", "program": "dft", "energy_above_hull_meV_per_atom": 7, "magnetic_order": "none"}, "notes_on_the_results": {"notes": ["Of the 1.64 that the ions add to the mean permittivity, 0.46 comes from the vibration at 315 cm⁻¹ (kinetic energy 91% Al), 0.42 from that at 284 cm⁻¹ (82% Al and 18% Te) and 0.30 from that at 293 cm⁻¹ (84% Al and 15% Te). The lowest vibration that adds 0.1 or more is at 130 cm⁻¹ (42% Ag, 41% Te and 15% Cu), and adds 0.12. The polar vibrations' mean frequency, weighted by what each adds and taken over inverse squares, is 228 cm⁻¹. That leaves out those under 130 cm⁻¹, which together add only 0.05.", "The lowest optical vibration's kinetic energy is 49% Te, 34% Ag and 15% Cu, and the highest one's 92% Al."]}, "run_times": {"this_property": ["r²SCAN+rVV10 finite-difference Γ-point phonons with their ground state (8 atoms, 75 k-points): 6.4 min on 16 vCPUs (Intel Xeon).", "r²SCAN DFPT permittivity and Born charges with their ground state (8 atoms, 75 k-points, 672-point k-mesh for the field's response in a reduced basis): 3.7 min on 16 vCPUs (AMD EPYC).", "Together these used 2.7 vCPU-hours."]}}